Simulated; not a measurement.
{"formula": "Sc4Pd2AuGa", "space_group": "R-3m", "property": "electric field gradients and quadrupole couplings", "method": {"name": "r²SCAN", "program": "our DFT code", "known_error": "These runs use's own PAW data, which differ from the ground state's."}, "notes": ["The gradients are for atoms at rest. Vzz is the tensor's principal value of largest size. A coupling is the size of eQVzz/h, for the isotope's tabulated quadrupole moment Q (Stone, IAEA, INDC(NDS)-0833, 2021). A site's number counts its element's sites in the structure's order.", "Spin–orbit coupling is left out, which can move the gradients at and beside Au. In our tests it moved some heavy elements' by next to nothing, and Bi's in Bi₂Se₃ by over half."], "caution": "Some of these results are doubtful; see the notes after them.", "structure": {"cell": {"a": 4.703, "c": 23.224}, "sites": [["Sc", "6c", 0, 0, 0.1239], ["Sc", "6c", 0, 0, 0.3751], ["Pd", "6c", 0, 0, 0.2437], ["Au", "3a", 0, 0, 0], ["Ga", "3b", 0, 0, 0.5]], "relaxed_in": "r²SCAN", "starting_structure": "a calculated one from the Alexandria database"}, "values": {"sites": {"Sc1": {"Vzz_1e21_V_per_m2": -0.31, "asymmetry": 0.0, "isotope": "45Sc", "quadrupole_coupling_size_MHz": 1.65, "highest_NQR_line_MHz": 0.354}, "Sc2": {"Vzz_1e21_V_per_m2": 0.12, "asymmetry": 0.0, "isotope": "45Sc", "quadrupole_coupling_size_MHz": 0.649, "highest_NQR_line_MHz": 0.139}, "Pd": {"Vzz_1e21_V_per_m2": 0.39, "asymmetry": 0.0, "isotope": "105Pd", "quadrupole_coupling_size_MHz": 6.29, "highest_NQR_line_MHz": 1.89}, "Au": {"Vzz_1e21_V_per_m2": 0.18, "asymmetry": 0.0, "Vzz_axis": "along c (towards a neighbouring Sc)", "isotope": "197Au", "quadrupole_coupling_size_MHz": 2.4, "highest_NQR_line_MHz": 1.2}, "Ga": {"Vzz_1e21_V_per_m2": -1.51, "asymmetry": 0.0, "isotope": "69Ga", "quadrupole_coupling_size_MHz": 6.23, "highest_NQR_line_MHz": 3.11}}}, "ground_state": {"method": "r²SCAN", "program": "our DFT code", "energy_above_hull_meV_per_atom": 5, "magnetic_order": "none"}, "notes_on_the_results": {"notes": ["At Au, a coarser mesh of k-points changes the gradient by 19%.", "By Löwdin's projections in our DFT code, Au's d orbitals hold 9.57 electrons, and dxy + dx²−y² − (dxz + dyz)/2 − dz² is 0.00, with z along the axis of Vzz. These counts move charge from anions to cations, so they compare only between sites with like neighbours, and to about 0.03 electron. A positive imbalance makes Vzz more positive, but uneven p orbitals, which aren't counted, often outweigh it.", "The gradient at Pd is what is left of large parts that cancel. In our repeats of gradients over 0.3 × 10²¹ V/m² that passed our other checks, our DFT code's and VASP's sizes differed by over a quarter at 3 of 36 sites of Pd.", "The gradient at Au is less sure than the known error says. Those of linear gold(I) were 11 to 38% too small, and those of square-planar gold(III) up to 1.9 mm/s off, most of all where the measured one is near zero.", "At Sc1, Sc2, Pd and Ga, a coarser mesh of k-points may change the gradient by up to a quarter, or by 0.04 × 10²¹ V/m² where it is small."]}, "run_times": {"this_property": ["Our DFT code, r²SCAN single point with electric field gradients (8 atoms, 2,916 k-points): 2.2 min on 4 vCPUs (Intel Xeon).", "Our DFT code, r²SCAN single point with electric field gradients on a coarser k-mesh as a check (8 atoms, 1,372 k-points): 73 s on 4 vCPUs (Intel Xeon).", "Our DFT code, r²SCAN single point (8 atoms, 784 k-points): 25 s on 4 vCPUs (AMD EPYC).", "Together these used 15 vCPU-minutes."]}}